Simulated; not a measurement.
{"formula": "CrSb2", "space_group": "Pnnm", "property": "sound speeds, the Debye temperature, and rough estimates of the thermal conductivity", "method": {"name": "Christoffel's equation for sound, starting from the crystal as relaxed in vdW-DF2", "program": "VASP 6.6.1", "run_in": "vdW-DF2", "by_quantity": ["Debye temperature, longitudinal speed of sound, transverse speed of sound: vdW-DF2, from the elastic constants"], "in_general": "The elastic constants, from strained cells in the ground state's own method, give the speeds and the Debye temperature. Cahill's model gives the conductivity of a glass, and Slack's formula a rough one for the crystal, with no scattering calculated and the anharmonicity guessed from Poisson's ratio. In our test on 51 measured crystals, with r²SCAN's elastic constants, Slack's was typically off by a factor of 2.6, either way. The ground state's own program gives the stresses. Our own scripts fit the elastic constants to them, and apply the published formulas."}, "structure": {"cell": {"a": 6.161, "b": 7.158, "c": 3.553}, "sites": [["Cr", "2a", 0, 0, 0], ["Sb", "4g", 0.1834, 0.3659, 0]], "relaxed_in": "vdW-DF2", "starting_structure": "a measured one from the Crystallography Open Database"}, "values": {"longitudinal_sound_speed_of_a_polycrystal_in_km/s": 3.96, "shear_sound_speed_of_a_polycrystal_in_km/s": 2.4, "Debye_mean_of_the_sound_speeds_in_km/s": 2.62, "highest_sound_speed_in_any_direction_in_km/s": 4.4, "lowest_sound_speed_in_any_direction_in_km/s": 2.02, "acoustic_impedance_of_a_polycrystal_in_MRayl": 24.8, "Debye_temperature_from_the_elastic_constants_in_K": 263, "least_lattice_thermal_conductivity_at_300_K_by_Cahill's_model_in_W/(m_K)": 0.53, "lattice_thermal_conductivity_at_300_K_by_Slack's_formula_in_W/(m_K)": null}, "notes_on_the_results": {"notes": ["Sound, from the elastic constants by VASP's vdW-DF2: in a polycrystal 3.96 km/s lengthwise and 2.40 in shear, from a bulk modulus of 50.3 GPa, a shear modulus of 36.0 GPa and a density of 6.26 g/cm³. Its acoustic impedance is 24.8 MRayl.", "The three waves' speeds in km/s are 4.10, 2.84 and 2.63 along a; 4.25, 2.84 and 2.02 along b; 3.40, 2.63 and 2.02 along c. Over all directions they range from 2.02 to 4.40.", "Debye temperature: 263 K, from a mean speed of 2.62 km/s, which is over the single crystal's directions and weights the slowest waves most.", "Cahill's model gives 0.53 W/(m K) at 300 K for the conductivity that its lattice would have as a glass, which is roughly the least that it could have.", "In vdW-DF2 it is a metal, whose electrons carry and scatter heat, so Slack's estimate is left out."]}, "run_times": {"this_calculation": ["The learned potential PET-OMat, finite-difference Hessian to precondition DFT's relaxation, 7 runs (12 atoms): 7 to 10 s each on 4 vCPUs, summing to 55 s.", "VASP, vdW-DF2 relaxation in a fixed cell for the elastic constants, 7 runs (12 atoms, 8×8×8 k-mesh, spin-polarised): from 43 min (2 steps) to 3.2 h (4 steps) on 16 vCPUs, summing to 15 h.", "Together these used 246 vCPU-hours."]}}